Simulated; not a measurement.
{"material": "amorphous La₂Si₂O₇ on 3C-SiC", "family": "amorphous insulators on silicon, germanium and other cubic channels", "design": {"channel": "3C-SiC", "host": "La", "guest": "Si", "share": 0.5, "nitrogen": 0}, "what": "one cell of amorphous La₂Si₂O₇", "formula": "La18O63Si18", "method": "Quenched from the melt with the learned potential PET-MAD, which also gave the vibrations, and relaxed with its cell in r²SCAN (our DFT code). The gap with vibrations is from one snapshot, so its difference from the gap at rest is noisy. A gap is at Γ. It passes over one filled level for every 20 anions, and up to as many empty ones that are spread over fewer than ten atoms. The optical permittivity is from r²SCAN in VASP.", "check_against_measurements": {"summary": "This method failed its check, against internal photoemission from one group on 12 channels and photoemission from seven groups on silicon. Between channels, a change in the insulator's conduction edge over the channel's valence edge was 0.68 eV off (root mean square), where 0.5 was allowed and predicting no change gives 0.70. A change of insulator was 0.69 eV off for electrons, against 0.64, and 0.87 for holes, against 0.92. Without silica, both were about twice as far off as predicting no change. Against internal photoemission, the conduction edges of insulators other than silica lay 0.5 eV too low on silicon, on average, and 0.5 eV too high on germanium. Barriers for holes were 0.7 eV too high on average, and Al₂O₃'s and HfO₂'s on silicon 0.9 to 2.3 eV too high. Nine of the alloy channels weren't compared, SiGe among them. The channel's gap, which the barrier for electrons subtracts, is unchecked, as are the density, the permittivity and the bonds.", "properties": {}}, "caveats": ["By our own rule, a cell is partly crystallised if its cations' strongest Bragg peak is over half a perfect crystal's. Glassy ones have 0.15 to 0.4 of it, and some lie between.", "The hybrid's gaps of these glasses can miss those of real films by about 2 eV either way. Silica's is 9.9 eV against a measured 8.9 (Afanas'ev and Stesmans, 2000)."], "quench_ps": 14.4, "partly_crystallised": false, "density_g_cm3": 4.508, "optical_permittivity_zz": 3.163, "gap_ev": {"r2scan": 4.47, "hse06": 5.564, "dielectric_dependent_pbe0": 6.93, "dielectric_dependent_pbe0_with_vibrations": 6.592}, "cations": {"La": {"anions_around": 7.111, "median_bond_angstrom": 2.497}, "Si": {"anions_around": 4.0, "median_bond_angstrom": 1.63}}, "largest_force_left_ev_angstrom": 0.035, "structure_from_learned_potential": {"lattice_angstrom": [[11.376, 0.0, 0.0], [0.0, 11.376, 0.0], [0.0, 0.0, 11.376]], "sites_fractional": [["O", 0.7782, 0.6702, 0.2765], ["Si", 0.9172, 0.9564, 0.8479], ["O", 0.1546, 0.3239, 0.729], ["O", 0.8153, 0.3438, 0.193], ["Si", 0.3551, 0.4971, 0.6082], ["Si", 0.2482, 0.6784, 0.7667], ["O", 0.2507, 0.5648, 0.6785], ["Si", 0.085, 0.5698, 0.4432], ["O", 0.9101, 0.3701, 0.7641], ["O", 0.5946, 0.3179, 0.2144], ["La", 0.6761, 0.116, 0.2654], ["O", 0.0864, 0.2576, 0.5176], ["O", 0.2962, 0.0865, 0.5834], ["O", 0.115, 0.0245, 0.074], ["O", 0.9875, 0.7616, 0.6381], ["La", 0.1567, 0.428, 0.1509], ["La", 0.3215, 0.7251, 0.3696], ["La", 0.1283, 0.7385, 0.0495], ["O", 0.6944, 0.2093, 0.0362], ["La", 0.5377, 0.4864, 0.8888], ["O", 0.6296, 0.723, 0.7788], ["O", 0.3611, 0.1312, 0.0547], ["Si", 0.6905, 0.3293, 0.109], ["La", 0.3236, 0.9918, 0.1941], ["O", 0.5881, 0.1965, 0.4421], ["O", 0.683, 0.4539, 0.0425], ["O", 0.4235, 0.7986, 0.1625], ["O", 0.925, 0.8232, 0.3837], ["O", 0.3492, 0.3403, 0.1648], ["Si", 0.1509, 0.3573, 0.5935], ["Si", 0.3469, 0.2704, 0.0372], ["O", 0.9365, 0.0945, 0.4269], ["La", 0.832, 0.5853, 0.0986], ["O", 0.8289, 0.6394, 0.8851], ["O", 0.182, 0.0896, 0.851], ["O", 0.9491, 0.5914, 0.4091], ["O", 0.0246, 0.2726, 0.2936], ["O", 0.7711, 0.5175, 0.6653], ["O", 0.6751, 0.0093, 0.655], ["Si", 0.8551, 0.7007, 0.3936], ["Si", 0.112, 0.7989, 0.5886], ["La", 0.838, 0.9468, 0.5586], ["La", 0.0368, 0.2399, 0.876], ["O", 0.3143, 0.9316, 0.4167], ["O", 0.8401, 0.9934, 0.965], ["O", 0.9108, 0.8094, 0.0916], ["Si", 0.6096, 0.282, 0.5543], ["O", 0.8874, 0.1209, 0.1892], ["La", 0.4612, 0.4023, 0.3331], ["Si", 0.9281, 0.2536, 0.1811], ["O", 0.5269, 0.223, 0.6573], ["O", 0.7276, 0.9344, 0.1655], ["O", 0.6809, 0.354, 0.8133], ["O", 0.2221, 0.7916, 0.6793], ["O", 0.2908, 0.3761, 0.5568], ["O", 0.1742, 0.5265, 0.3449], ["O", 0.5117, 0.6452, 0.0218], ["Si", 0.7764, 0.3829, 0.7126], ["La", 0.5999, 0.6232, 0.5809], ["O", 0.2888, 0.6105, 0.1097], ["O", 0.114, 0.932, 0.5355], ["O", 0.917, 0.07, 0.7665], ["La", 0.9657, 0.5773, 0.7385], ["O", 0.0764, 0.4788, 0.5573], ["O", 0.4709, 0.5983, 0.2546], ["O", 0.6968, 0.9628, 0.4155], ["O", 0.0258, 0.5686, 0.091], ["La", 0.9999, 0.952, 0.2478], ["Si", 0.7985, 0.8893, 0.0554], ["O", 0.3976, 0.5668, 0.4925], ["O", 0.5061, 0.7857, 0.4678], ["O", 0.0467, 0.908, 0.8879], ["O", 0.5061, 0.0055, 0.2823], ["O", 0.1725, 0.8328, 0.2311], ["Si", 0.4231, 0.6555, 0.1304], ["O", 0.1595, 0.0948, 0.3786], ["La", 0.3499, 0.1826, 0.7684], ["O", 0.1421, 0.6979, 0.4865], ["Si", 0.2243, 0.0144, 0.4869], ["O", 0.5836, 0.4134, 0.5035], ["O", 0.7038, 0.8108, 0.9756], ["O", 0.3731, 0.6955, 0.8266], ["O", 0.4848, 0.0323, 0.8276], ["O", 0.2182, 0.3085, 0.9826], ["Si", 0.043, 0.1824, 0.407], ["La", 0.6633, 0.137, 0.8165], ["Si", 0.748, 0.7504, 0.8494], ["La", 0.5185, 0.0042, 0.5215], ["O", 0.4405, 0.3129, 0.935], ["La", 0.47, 0.8464, 0.9122], ["O", 0.9978, 0.3023, 0.0689], ["O", 0.7614, 0.7188, 0.4987], ["O", 0.7453, 0.2831, 0.6103], ["O", 0.2681, 0.8938, 0.9647], ["O", 0.1348, 0.6545, 0.8488], ["La", 0.6135, 0.8132, 0.2979], ["O", 0.8356, 0.85, 0.7902], ["Si", 0.1607, 0.9868, 0.9451], ["O", 0.4629, 0.4837, 0.697]]}, "structure_after_r2scan": {"lattice_angstrom": [[11.557, -0.073, -0.415], [-0.073, 11.181, 0.024], [-0.415, 0.024, 11.458]], "sites_fractional": [["O", 0.7714, 0.6698, 0.2669], ["Si", 0.9119, 0.95, 0.8539], ["O", 0.1563, 0.3267, 0.734], ["O", 0.8169, 0.3357, 0.1843], ["Si", 0.3539, 0.4979, 0.6023], ["Si", 0.2531, 0.6818, 0.7637], ["O", 0.2604, 0.5748, 0.6688], ["Si", 0.0779, 0.5734, 0.4459], ["O", 0.9126, 0.378, 0.7743], ["O", 0.6014, 0.3069, 0.2049], ["La", 0.6869, 0.112, 0.2702], ["O", 0.0761, 0.2618, 0.5224], ["O", 0.3032, 0.0881, 0.5834], ["O", 0.1239, 0.0366, 0.0708], ["O", 0.9889, 0.7746, 0.632], ["La", 0.1569, 0.4205, 0.1629], ["La", 0.3135, 0.7209, 0.3652], ["La", 0.1275, 0.7332, 0.0455], ["O", 0.6893, 0.2059, 0.023], ["La", 0.5366, 0.4952, 0.8851], ["O", 0.6329, 0.6994, 0.7798], ["O", 0.3642, 0.134, 0.0464], ["Si", 0.6888, 0.3234, 0.1004], ["La", 0.3265, 0.9962, 0.1895], ["O", 0.5924, 0.2012, 0.44], ["O", 0.6787, 0.455, 0.0437], ["O", 0.4231, 0.8008, 0.1628], ["O", 0.9171, 0.8271, 0.3818], ["O", 0.3533, 0.3368, 0.1701], ["Si", 0.1465, 0.3621, 0.5997], ["Si", 0.3446, 0.2762, 0.0374], ["O", 0.9319, 0.0969, 0.4218], ["La", 0.839, 0.5768, 0.1044], ["O", 0.8367, 0.6292, 0.8945], ["O", 0.1837, 0.0862, 0.8464], ["O", 0.9424, 0.592, 0.4064], ["O", 0.0201, 0.276, 0.2924], ["O", 0.7753, 0.5212, 0.6621], ["O", 0.6775, 0.0014, 0.6526], ["Si", 0.8485, 0.701, 0.3879], ["Si", 0.1116, 0.8065, 0.5854], ["La", 0.8405, 0.9497, 0.5599], ["La", 0.0443, 0.2417, 0.8765], ["O", 0.31, 0.9391, 0.4105], ["O", 0.8334, 0.9862, 0.9629], ["O", 0.91, 0.8122, 0.1025], ["Si", 0.6122, 0.2807, 0.5587], ["O", 0.8913, 0.1104, 0.1818], ["La", 0.4849, 0.3982, 0.3255], ["Si", 0.9283, 0.2472, 0.1736], ["O", 0.5306, 0.2171, 0.6531], ["O", 0.7144, 0.9308, 0.1556], ["O", 0.6844, 0.3624, 0.8132], ["O", 0.22, 0.801, 0.6828], ["O", 0.2808, 0.3752, 0.5618], ["O", 0.16, 0.5287, 0.3503], ["O", 0.499, 0.641, 0.0282], ["Si", 0.7787, 0.3881, 0.7195], ["La", 0.6001, 0.6241, 0.579], ["O", 0.2867, 0.6087, 0.1279], ["O", 0.1172, 0.9385, 0.526], ["O", 0.9103, 0.0662, 0.7729], ["La", 0.963, 0.5889, 0.7379], ["O", 0.0728, 0.4863, 0.5633], ["O", 0.4812, 0.6015, 0.2608], ["O", 0.6982, 0.9645, 0.416], ["O", 0.0308, 0.5636, 0.0931], ["La", 0.0099, 0.9466, 0.2541], ["Si", 0.7944, 0.8855, 0.0585], ["O", 0.3941, 0.5605, 0.4847], ["O", 0.5024, 0.7877, 0.4624], ["O", 0.0428, 0.9054, 0.8965], ["O", 0.5088, 0.0096, 0.2812], ["O", 0.1728, 0.8299, 0.2254], ["Si", 0.4217, 0.6539, 0.1367], ["O", 0.1549, 0.106, 0.3812], ["La", 0.3547, 0.1769, 0.7695], ["O", 0.1374, 0.7053, 0.485], ["Si", 0.2268, 0.0201, 0.483], ["O", 0.5887, 0.4157, 0.5101], ["O", 0.7065, 0.796, 0.975], ["O", 0.378, 0.7029, 0.8282], ["O", 0.4916, 0.031, 0.8313], ["O", 0.2119, 0.3133, 0.992], ["Si", 0.0376, 0.1869, 0.4079], ["La", 0.6729, 0.1345, 0.8126], ["Si", 0.7501, 0.7361, 0.8537], ["La", 0.5202, 0.0053, 0.515], ["O", 0.4266, 0.3282, 0.9366], ["La", 0.4679, 0.8525, 0.9288], ["O", 0.9951, 0.2987, 0.0668], ["O", 0.7558, 0.7163, 0.4861], ["O", 0.7469, 0.2799, 0.6215], ["O", 0.2666, 0.8938, 0.972], ["O", 0.1455, 0.6504, 0.8423], ["La", 0.6102, 0.8093, 0.2983], ["O", 0.836, 0.8357, 0.7933], ["Si", 0.1618, 0.9892, 0.9465], ["O", 0.4652, 0.4827, 0.6913]]}, "run_times": ["r²SCAN and HSE06 on the channel's crystal in our DFT code (8 atoms): 9 s on 16 vCPUs (AMD EPYC).", "melt, quench and vibrations of the glass with PET-MAD, 6 runs (99 atoms): 2,179 to 2,580 s each on 4 vCPUs (AMD EPYC).", "r²SCAN relaxation of the glass in our DFT code, 6 runs (99 atoms): 121 to 336 s each on 16 vCPUs (AMD EPYC, Intel Xeon).", "levels of the glass in our DFT code, once with HSE06 and twice with dielectric-dependent PBE0, 6 runs (99 atoms): 197 to 767 s each on 16 vCPUs (AMD EPYC, Intel Xeon).", "melt and quench of the insulator on the channel with PET-MAD, 10 runs (227 atoms): 1,191 to 1,538 s each on 16 vCPUs (AMD EPYC, Intel Xeon).", "r²SCAN relaxation of the stack in our DFT code, 10 runs (227 atoms): 80 to 244 s each on 16 vCPUs (AMD EPYC, Intel Xeon)."]}